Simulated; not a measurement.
{"formula": "NH4VO(PO4)·H2O", "space_group": "P2_1", "property": "electronic permittivity and Born charges", "method": {"name": "HSE06 perturbation theory, with the ions held, on the structure from r²SCAN+U+rVV10 (U = 1 eV on V), in its magnetic order", "program": "dft", "known_error": "In our tests of HSE06 on 15 magnetic insulators, beside four in which it gave no value or didn't finish, the electronic permittivity was typically 6% from the measured one, and no crystal's mean error was much over 10%, except in two compounds of Eu, whose values were 20 and 51% too high, but no tested crystal was molecular or hydrogen-bonded or was made of layers or chains."}, "notes": ["The indices and the reflectance, at normal incidence, hold well below the gap and above the vibrations, and the polarisability is by Clausius and Mossotti's relation. A single permittivity is a mean over directions, and the single index and the reflectance follow from the mean electronic permittivity. The principal indices are listed lowest first, and the birefringence is their spread.", "Tensors have x along a and y in the plane of a and b, and a Born tensor is that of the atom at its site's listed position, with a row for each direction of the field. An element's sites are numbered in the structure's order.", "The structure's stability wasn't tested in HSE06.", "The remaining notes are on the crystal's structure and ground state.", "r²SCAN+U+rVV10 can choose the wrong magnetic order, or give one to a crystal that really has none.", "A U can give moments to a compound with one d electron that really has none, as it does the metal SrVO₃, and VO₂, whose ions really pair."], "caution": "The crystal's structure or ground state is in some doubt; see the notes after the results.", "values": {"electronic_permittivity": 2.71, "refractive_index": 1.65, "principal_refractive_indices": [1.588, 1.665, 1.688], "birefringence": 0.099, "reflectance_below_the_gap": 0.06, "electronic_polarisability_Å3_per_formula_unit": 11.7, "electronic_permittivity_tensor": [[2.84, 0, 0.06], [0, 2.77, 0], [0.06, 0, 2.53]], "born_charges_e": [{"site": "N", "mean": -0.74, "tensor": [[-0.65, -0.04, 0.07], [-0.09, -0.88, 0.06], [0.18, 0.07, -0.69]]}, {"site": "H1", "mean": 0.78, "tensor": [[1.64, 0.04, 0.04], [0.26, 0.35, -0.07], [0.08, -0.04, 0.35]]}, {"site": "H2", "mean": 0.37, "tensor": [[0.42, 0.01, 0.12], [0.02, 0.3, 0.06], [0.1, 0.04, 0.41]]}, {"site": "H3", "mean": 0.56, "tensor": [[0.31, 0.02, 0.01], [-0.07, 0.78, 0.36], [0, 0.52, 0.59]]}, {"site": "H4", "mean": 0.64, "tensor": [[0.26, -0.02, 0], [0.09, 0.95, -0.47], [-0.03, -0.65, 0.69]]}, {"site": "H5", "mean": 0.56, "tensor": [[0.56, -0.31, -0.05], [-0.33, 0.76, -0.03], [-0.06, 0.01, 0.34]]}, {"site": "H6", "mean": 0.54, "tensor": [[0.98, 0.16, -0.23], [0.2, 0.29, -0.02], [-0.38, -0.06, 0.36]]}, {"site": "V", "mean": 3.43, "tensor": [[3.86, -0.11, 0.28], [0.11, 3.64, -0.05], [0.13, -0.17, 2.8]]}, {"site": "P", "mean": 3.56, "tensor": [[3.04, -0.34, -0.12], [0.43, 4.07, 0.05], [0.61, -0.04, 3.55]]}, {"site": "O1", "mean": -1.66, "tensor": [[-1.29, 0.13, -0.34], [-0.03, -1.64, 0.11], [-0.62, 0.2, -2.07]]}, {"site": "O2", "mean": -1.18, "tensor": [[-1.46, -0.06, -0.16], [-0.06, -1.22, -0.26], [-0.16, -0.22, -0.85]]}, {"site": "O3", "mean": -1.53, "tensor": [[-2.89, 0.61, -0.19], [0.56, -0.96, 0.05], [-0.15, 0.07, -0.72]]}, {"site": "O4", "mean": -1.84, "tensor": [[-1.81, -0.18, 0.92], [-0.26, -1.69, -0.06], [0.59, -0.07, -2.02]]}, {"site": "O5", "mean": -1.79, "tensor": [[-1.2, 0.72, -0.35], [0.64, -2.82, 0.74], [-0.4, 0.62, -1.34]]}, {"site": "O6", "mean": -1.71, "tensor": [[-1.77, 0.33, 0.02], [0.58, -1.95, 0.62], [0.1, 0.48, -1.4]]}]}, "structure": {"cell": {"a": 7.666, "b": 4.715, "c": 8.42, "beta": 117.31}, "sites": [["N", "2a", 0.1391, 0, -0.1332], ["H", "2a", 0.0676, 0.0411, 0.419], ["H", "2a", 0.0128, 0.9752, 0.7514], ["H", "2a", 0.1316, 0.18, -0.0665], ["H", "2a", 0.1573, 0.8212, -0.0542], ["H", "2a", 0.243, 0.9339, 0.3807], ["H", "2a", 0.2566, 0.0206, 0.8392], ["V", "2a", 0.3534, 0.4099, 0.5885], ["P", "2a", 0.3867, 0.4648, 0.2198], ["O", "2a", 0.1915, 0.5098, 0.0603], ["O", "2a", 0.1812, 0.1007, 0.4019], ["O", "2a", 0.155, 0.5457, 0.5769], ["O", "2a", 0.3923, 0.5987, 0.396], ["O", "2a", 0.4371, 0.1483, 0.2463], ["O", "2a", 0.4418, 0.133, 0.7852]], "relaxed_in": "r²SCAN+U+rVV10 (U = 1 eV on V)", "starting_structure": "a measured one from the Crystallography Open Database"}, "ground_state": {"method": "r²SCAN+U+rVV10", "program": "dft", "energy_above_hull_meV_per_atom": 19, "magnetic_order": "ferromagnetic", "kind_of_order_is_decided_in_this_method": false}, "notes_on_the_results": {"notes": ["The remaining notes are on the crystal's structure and ground state.", "The crystal's relaxation moved far from the starting structure.", "Its cell's a ends 13% longer than in the measured structure from which it began, which is beyond the usual error.", "The magnetic order is undecided, since the lowest states are too close to rank with confidence."]}, "run_times": {"this_property": ["HSE06 single point (30 atoms, 24 k-points, spin-polarised): 3.9 min on 16 vCPUs (AMD EPYC).", "HSE06 DFPT permittivity and Born charges with their ground state (30 atoms, 24 k-points, further k-points of its own for the field's response, spin-polarised): 11 min on 32 vCPUs (Intel Xeon).", "Together these used 7.0 vCPU-hours."]}}